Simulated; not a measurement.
{"formula": "La3Ga4Al2", "space_group": "C2/m", "property": "surface energy and work function", "of": {"face": "(0 0 1)", "termination": "Ga, with La at 0.52 Å beneath it as cut"}, "method": {"name": "r²SCAN on a slab", "program": "dft", "known_error": "In our r²SCAN tests, work functions were 0.2 eV too low on average and up to 0.7 (37 faces of 16 crystals), and five elements' mean surface energies within 21% of measurement; compounds' are untested."}, "notes": ["The surface stress is rough: in our test on one face of a metal, it went from 0.8 to 1.9 N/m with the mesh and the thickness.", "The cut breaks 15.7 La–Ga (3.34 Å), 7.9 La–Al (3.38 Å) and 3.9 Ga–Ga (2.50 Å) bonds per nm², for the two new faces together.", "The slab is bare and stoichiometric. A learned potential (PET-OMat) chose its cut and starting positions, from which r²SCAN relaxed it. A reconstruction may have been missed, and no other thickness was tried."], "structure": {"cell": {"a": 11.728, "b": 4.335, "c": 8.761, "beta": 98.96}, "sites": [["La", "2a", 0, 0, 0], ["La", "4i", 0.3347, 0, 0.332], ["Ga", "4i", 0.0581, 0, 0.3922], ["Ga", "4i", 0.2809, 0, 0.9481], ["Al", "4i", 0.389, 0, 0.7222]], "relaxed_in": "r²SCAN", "starting_structure": "a calculated one from the Alexandria database", "slab": {"atoms": 18, "thickness_A": 17.3, "surface_cell": {"a": 4.33, "b": 6.25, "gamma": 110.3}}}, "values": {"surface_energy_J_per_m2": 1.01, "work_function_eV": 3.7, "tensile_surface_stress_averaged_over_directions_N_per_m": 0.5, "outer_atoms_move_out_from_slab_middle_A": {"Ga": -0.27}}, "ground_state": {"method": "r²SCAN", "program": "dft", "energy_above_hull_meV_per_atom": 2, "magnetic_order": "none"}, "run_times": {"this_property": ["The learned potential PET-OMat, first guess at the structure, which DFT may not use (9 atoms): 7 s on 4 vCPUs (Intel Xeon).", "The learned potential PET-OMat, screening and relaxations of candidate slabs, 3 runs (at most 112 atoms): from 47 s (1 face) to 5.3 min (15 faces) on 16 vCPUs (AMD EPYC), summing to 6.9 min.", "r²SCAN relaxation in a fixed cell, 4 runs (cell with vacuum): from 18 s (18 atoms, 81 k-points, 5 steps) to 2.6 min (54 atoms, 27 k-points, 6 steps) on 16 vCPUs, summing to 5.8 min.", "r²SCAN single point, 8 runs: from 24 s (9 atoms, 1,352 k-points) to 2.6 min (54 atoms, 52 k-points, cell with vacuum) on 16 vCPUs, summing to 8.4 min.", "Together these used 5.6 vCPU-hours.", "These runs were for 4 cuts of its faces together."]}}